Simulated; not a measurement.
{"formula": "VRuRhZn", "space_group": "F-43m", "property": "optical response and colour of a metal", "method": {"name": "r²SCAN", "program": "dft", "known_error": "In our tests on 21 metals, its reflectance near 633 nm missed the measured one by 4 percentage points in the median, but by 19 to 28 in copper, TiN and AuAl₂, and in an earlier test by 38 in VN."}, "notes": ["The spectrum is that of independent particles, without local fields or spin–orbit coupling. The free electrons' damping isn't calculated, but taken as 0.1 eV. The transitions between bands are smeared by 0.1 eV, and their lifetimes, which would smooth peaks and dips, are left out.", "A reflectance is a flat surface's at normal incidence, and the colour is that of its mirror reflection in daylight. They and ε are means over polarisations. The film is free-standing and has that mean ε, and the sunlight is AM1.5G. The sphere is far smaller than the wavelength, and a value for a range is a mean over photon energy.", "The lowest plasmon is taken as the first energy at which ε₁ rises through zero with an ε₂ under 2, or under 5 if that zero is sharp. The strongest peak of energy loss can lie far higher. Over 8 eV ε₁ often grazes zero, so the plasmon can be many eV wide, and another zero could have counted. Its energy hasn't been tested against measurement."], "structure": {"cell": {"a": 5.961}, "sites": [["V", "4a", 0, 0, 0], ["Ru", "4c", 0.25, 0.25, 0.25], ["Rh", "4d", 0.75, 0.75, 0.75], ["Zn", "4b", 0.5, 0.5, 0.5]], "relaxed_in": "r²SCAN", "starting_structure": "a calculated one from the Alexandria database"}, "values": {"unscreened_plasma_energy_of_free_electrons_eV": 1.78, "lowest_plasmon_eV": 15.03, "interband_onset_eV": null, "reflectance_percent": {"450 nm": 70, "550 nm": 66, "633 nm": 63, "650 nm": 64}, "permittivity_at_633_nm": {"ε1": 15, "ε2": 47}, "interband_ε2": {"0.5 eV": 29, "0.75 eV": 28, "1 eV": 35, "1.25 eV": 40, "1.5 eV": 48, "2 eV": 47, "3 eV": 27, "5 eV": 8.5}, "colour_CIELAB": {"L*": 85, "a*": 0, "b*": -4, "C*": 4}, "sunlight_absorbed_by_an_opaque_piece_percent": 36, "daylight_through_a_10_nm_film_percent": 7, "absorption_of_a_small_sphere_in_water_um2_per_um3": {"400 to 700 nm": 5.9, "700 to 1350 nm": 1.8}, "mean_interband_ε2_from_800_to_2500_nm": 35}, "ground_state": {"method": "r²SCAN", "program": "dft", "energy_above_hull_meV_per_atom": 19, "magnetic_order": "none"}, "notes_on_the_results": {"notes": ["The mean ε₁ first rises through zero at 0.19 eV, but with an ε₂ of 57 that is too damped to count as a plasmon. The lowest zero that is sharp, or has little loss, is the plasmon at 15.03 eV.", "Up to 8 eV, the mean ε₂ of the transitions between bands has a local peak of 52 at 1.7 eV. It is already over 1 at 0.3 eV, the lowest energy that is looked at, so no onset is given. A clear window, in which it stays under 1 just above the plasmon, is looked for only where the plasmon lies under 5 eV.", "The absorption of a small sphere of it in water has no strong, clear peak between 0.5 and 5 eV, but rises to 57 μm² per μm³ by 5 eV. The sphere's plasmon needs ε₁ near −3.5 and a small ε₂.", "The remaining notes are on the crystal's structure and ground state.", "The crystal lies 19 meV per atom above another structure of this formula, one from our own calculations in space group P4/nmm."]}, "run_times": {"this_property": ["r²SCAN single point with independent-particle optics (4 atoms, 10×10×10 k-mesh, 63 bands, k·p interpolation between the k-points): 32 s on 4 vCPUs (AMD EPYC)."]}}